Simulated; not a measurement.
{"formula": "CsNO3", "space_group": "P3_1", "property": "a calculation that gave no result", "of": "the cohesive energy", "method": {"name": "diffusion Monte Carlo on cohesion, starting from the crystal as relaxed in r²SCAN", "program": "Quantum ESPRESSO 7.5; QMCPACK 4.4.0", "in_general": "Fixed-node diffusion Monte Carlo on LDA's orbitals with ccECP pseudopotentials, extrapolated from two supercells and two time steps, without vibrations or spin–orbit coupling. In our tests this set-up missed twelve simple crystals' measurements without zero-point energy (Goldzak et al., 2022) by 0.05 eV per atom on average and 0.12 at most. r²SCAN's average was 0.06. This set-up missed some compounds of Ti or later groups' metals by up to 0.8. Quantum ESPRESSO gives the crystal's orbitals and size corrections, and QMCPACK its energy. The free atoms are QMCPACK's on PySCF's orbitals, or PySCF's alone for H, Li, Be, Na and Mg. Our own scripts extrapolate the energies."}, "notes": ["Its times may leave out other runs that it had begun."], "structure": {"cell": {"a": 10.881, "c": 7.709}, "sites": [["Cs", "3a", 0.0988, 0.2208, 0], ["Cs", "3a", 0.1099, 0.5548, 0.3496], ["Cs", "3a", 0.4455, 0.2296, 0.3709], ["N", "3a", 0.0963, 0.8981, 0.1346], ["N", "3a", 0.1358, 0.5978, 0.8249], ["N", "3a", 0.4673, 0.2269, 0.9029], ["O", "3a", 0.0132, 0.2347, 0.4285], ["O", "3a", 0.0687, 0.8173, 0.2617], ["O", "3a", 0.0761, 0.4678, 0.7979], ["O", "3a", 0.1018, 0.6475, 0.9511], ["O", "3a", 0.1099, 0.1059, 0.3773], ["O", "3a", 0.2326, 0.6825, 0.7237], ["O", "3a", 0.4221, 0.3088, 0.9417], ["O", "3a", 0.4228, 0.1488, 0.7724], ["O", "3a", 0.5601, 0.2232, -0.0025]], "relaxed_in": "r²SCAN", "starting_structure": "a calculated one from the Materials Project"}, "notes_on_the_results": {"notes": ["The calculation failed on CsNO₃ in P3_1. In one of its supercells the walk, or the fit of its trial wavefunction, was unstable."]}, "run_times": {"this_calculation": ["Quantum ESPRESSO, LDA ground states without and with the KZK finite-size correction (45 atoms, 16 k-points, 420 Ry cutoff): 34 min on 32 vCPUs (AMD EPYC)."]}}